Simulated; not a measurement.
{"material": "AlN with B on 4.17% of the cation sites, as a (0001) film at -3% biaxial strain", "series": ["AlN with 2 B on cation sites, in a cell of 48 formula units, as a film: the strain changes", "AlN with n B on cation sites, in a cell of 48 formula units, as a film at -3% strain: the number n changes"], "method": "Plane-wave PAW DFT in our DFT code, with static nuclei, in a neutral periodic cell of 48 formula units, Al46B2N48. Structures were searched with the learned potential PET-MAD, which also proposed the steps, and relaxed on r²SCAN+rVV10's forces at the k-point (¼, ¼, ¼). Values in r²SCAN, PBEsol and LDA are each relaxed again in that functional, on its own lattice, and HSE06's are single points on the r²SCAN+rVV10 structures. Energies, gaps and charges are taken on four k-points that include Γ, after a search for lower electronic states, which also tries spin in the main method, and in the others if the gap is narrow. A gap is between the last filled and the first empty level there, a defect's included. The smooth cutoff is centred at 570 eV, or 510 eV in HSE06. The film is a bulk cell with no surfaces, whose plane is held at this strain from the same composition's stress-free wurtzite phase (positive is tensile). Its height is free. The cations are in one fixed quasi-random arrangement. Coordinations are Hoppe's effective ones, with their weighted bond lengths. The layered structure is the wurtzite's own cell, relaxed with each column's mean buckling held at zero, so it needn't be a minimum. Two cells' levels are lined up by the mean electrostatic potential at their N atoms. There is no vibrational, surface or interface energy.", "known_errors": ["The checks against measurements give mean differences, for r²SCAN+rVV10 unless another method is named. Our marks were set beforehand. A value's is in brackets, and changes between compositions or stresses have to be within 50% of their size, with 80% going the right way.", "The lattice constant a, against AlScN and GaScN films: 0.8% off on 13 values (mark 1%); the changes are 31% off; 9 of 9 go the right way. This met our marks.", "The ratio c/a, against AlScN, AlBN, GaScN and ZnMgO films: 0.9% off on 20 values (mark 1.5%); the changes are 33% off; 12 of 12 go the right way. This met our marks.", "The HSE06 gap, against AlScN, AlBN, AlYN and ZnMgO films: 12% off on 13 values (mark 10%); the changes are 39% off; 7 of 8 go the right way. This missed our marks.", "The dopant's share past which rock salt is lower than wurtzite, against where it first appears in films: 33% off on 4 values (mark 25%). This missed our marks. It's 49% against 35 to 40% in AlScN, 37% against 58% in ZnMgO, and 19% against 30% in AlCrN.", "Other dopants weren't checked, nor the effects of vacancies or strain.", "VASP's r²SCAN+rVV10 differs by 1% on 7 energies (of 339 meV per formula unit on average).", "In undoped crystals, on 33 energies (of 350 meV per formula unit on average), the differences from the RPA are 3% for r²SCAN+rVV10, 5% for r²SCAN, 9% for PBEsol, 6% for LDA and 4% for HSE06.", "A doped cell's stress-free phases are searched twice, the second time harder. So a lower form may remain.", "Another quasi-random arrangement of the dopants changed 36 energies between phases by 5% on average, and 27 meV per formula unit at most."], "energy_over_the_wurtzite_phase_meV_per_formula_unit": {"layered hexagonal (held flat)": {"r²SCAN+rVV10": 657.4, "r²SCAN": 650.0, "PBEsol": 624.4, "LDA": 646.9, "HSE06": 649.0, "methods_agree_on_the_sign": "yes"}}, "lowest_of_these": {"r²SCAN+rVV10": "wurtzite", "r²SCAN": "wurtzite", "PBEsol": "wurtzite", "LDA": "wurtzite", "HSE06": "wurtzite"}, "changes": {"from": "AlN with B on 4.17% of the cation sites, as a (0001) film at 0% biaxial strain", "the layered hexagonal (held flat) phase's energy over the wurtzite phase's, in meV per formula unit": {"r²SCAN+rVV10": 231.1, "r²SCAN": 221.2, "PBEsol": 230.6, "LDA": 243.0, "HSE06": 226.9, "methods_agree_on_the_sign": "yes"}, "the wurtzite phase's gap, in eV": {"r²SCAN+rVV10": 0.38, "r²SCAN": 0.38, "PBEsol": 0.35, "LDA": 0.23, "HSE06": 0.41, "methods_agree_on_the_sign": "yes"}, "the wurtzite phase's last filled and first empty levels, in eV": {"HSE06": [-0.19, 0.21]}}, "phases": {"wurtzite": {"search": "PET-MAD relaxed 17 starts, of which 17 kept this phase, and r²SCAN+rVV10 refined 1.", "r²SCAN+rVV10": {"a_A": 2.99, "c_A": 5.018, "c_over_a": 1.678, "mean_u": 0.3736, "least_and_most_buckling_of_a_column_A": [0.61, 0.74], "volume_per_cation_site_A3": 19.42, "by_element": {"Al": {"coordination": 4.0, "bond_A": 1.857, "bader_charge_e": 2.5}, "B": {"coordination": 4.0, "bond_A": 1.638, "bader_charge_e": 2.22}, "N": {"coordination": 3.9, "bond_A": 1.841, "bader_charge_e": -2.49}}, "mean_stress_in_the_plane_GPa": -16.9}, "r²SCAN": {"a_A": 2.993, "c_A": 5.023}, "PBEsol": {"a_A": 2.998, "c_A": 5.033}, "LDA": {"a_A": 2.975, "c_A": 4.994}, "gap_eV": {"r²SCAN+rVV10": 5.3, "r²SCAN": 5.31, "PBEsol": 4.49, "LDA": 4.67, "HSE06": 6.07}}, "layered hexagonal (held flat)": {"r²SCAN+rVV10": {"a_A": 2.99, "c_A": 4.786, "c_over_a": 1.601, "mean_u": 0.5, "least_and_most_buckling_of_a_column_A": [0.0, 0.0], "volume_per_cation_site_A3": 18.53, "by_element": {"Al": {"coordination": 3.2, "bond_A": 1.758, "bader_charge_e": 2.52}, "B": {"coordination": 3.0, "bond_A": 1.443, "bader_charge_e": 2.33}, "N": {"coordination": 3.1, "bond_A": 1.73, "bader_charge_e": -2.51}}, "mean_stress_in_the_plane_GPa": -52.1}, "r²SCAN": {"a_A": 2.993, "c_A": 4.895}, "PBEsol": {"a_A": 2.998, "c_A": 4.738}, "LDA": {"a_A": 2.975, "c_A": 4.672}, "gap_eV": {"r²SCAN+rVV10": 4.49, "r²SCAN": 4.45, "PBEsol": 3.78, "LDA": 4.07, "HSE06": 5.18}, "last_filled_and_first_empty_levels'_shifts_from_the_wurtzite_phase_eV": {"HSE06": [1.01, 0.12]}}}, "r²SCAN+rVV10_structure_of_the_wurtzite_phase": {"cell_A": [[8.97, 0.0, 0.0], [0.0, 10.357, 0.0], [0.0, 0.0, 10.036]], "fractional_positions": {"Al": "0.0004 0.9987 0.0001; 0.1680 0.2483 0.0003; 0.9978 0.1661 0.2499; 0.1673 0.4147 0.2506; 0.0033 0.0005 0.5004; 0.1684 0.2437 0.5006; 0.9993 0.1665 0.7512; 0.1668 0.4157 0.7506; 0.0004 0.5002 0.0007; 0.1671 0.7517 0.9999; 0.9969 0.6666 0.2506; 0.1702 0.9182 0.2544; 0.0025 0.5006 0.5006; 0.1713 0.7540 0.5010; 0.9994 0.6676 0.7502; 0.1692 0.9183 0.7439; 0.3342 0.9991 0.9983; 0.4994 0.2499 0.0000; 0.3355 0.1620 0.2536; 0.5010 0.4212 0.2509; 0.4983 0.2451 0.5009; 0.3337 0.1638 0.7444; 0.5012 0.4171 0.7501; 0.3334 0.5000 0.0003; 0.5032 0.7497 0.0034; 0.3375 0.6658 0.2503; 0.5008 0.9146 0.2544; 0.3331 0.4988 0.5013; 0.4981 0.7527 0.4946; 0.3347 0.6670 0.7506; 0.4978 0.9166 0.7431; 0.6654 0.9993 0.9997; 0.8326 0.2513 0.0006; 0.6666 0.1677 0.2506; 0.8314 0.4230 0.2512; 0.6625 0.0011 0.5009; 0.8333 0.2515 0.5006; 0.6669 0.1667 0.7509; 0.8321 0.4184 0.7498; 0.6662 0.5040 0.0045; 0.8298 0.7480 0.0043; 0.8289 0.9125 0.2508; 0.6645 0.5031 0.4941; 0.8310 0.7489 0.4946; 0.6662 0.6671 0.7485; 0.8329 0.9152 0.7500", "B": "0.3338 0.9999 0.4985; 0.6657 0.6677 0.2493", "N": "0.9986 0.9961 0.1887; 0.1685 0.2465 0.1883; 0.9987 0.1665 0.4363; 0.1683 0.4122 0.4377; 0.9990 0.0000 0.6869; 0.1661 0.2490 0.6869; 0.9992 0.1664 0.9385; 0.1668 0.4158 0.9375; 0.0014 0.5000 0.1873; 0.1672 0.7513 0.1883; 0.0034 0.6694 0.4371; 0.1851 0.9263 0.4443; 0.0006 0.5004 0.6877; 0.1674 0.7497 0.6874; 0.9990 0.6679 0.9388; 0.1678 0.9178 0.9325; 0.3363 0.9968 0.1841; 0.4996 0.2524 0.1882; 0.3339 0.1469 0.4439; 0.4980 0.4131 0.4371; 0.3338 0.9997 0.6661; 0.5006 0.2501 0.6871; 0.3341 0.1651 0.9331; 0.5018 0.4175 0.9384; 0.3326 0.4999 0.1865; 0.5181 0.7425 0.1951; 0.3329 0.6651 0.4362; 0.4819 0.9262 0.4436; 0.3334 0.4998 0.6882; 0.5007 0.7490 0.6820; 0.3349 0.6677 0.9388; 0.4993 0.9153 0.9329; 0.6652 0.0002 0.1877; 0.8316 0.2544 0.1875; 0.6673 0.1671 0.4368; 0.8339 0.4191 0.4373; 0.6671 0.0002 0.6872; 0.8332 0.2510 0.6878; 0.6667 0.1664 0.9377; 0.8315 0.4186 0.9382; 0.6657 0.5198 0.1951; 0.8148 0.7402 0.1946; 0.6639 0.6696 0.4167; 0.8325 0.9175 0.4372; 0.6661 0.5016 0.6824; 0.8323 0.7492 0.6828; 0.6662 0.6671 0.9342; 0.8330 0.9147 0.9385"}}, "run_times": ["one phase's search with PET-MAD, and its r²SCAN+rVV10 relaxations in our DFT code (96 atoms): 122 s on 4 vCPUs (AMD EPYC).", "one phase's search with PET-MAD, and its r²SCAN+rVV10 relaxations in our DFT code (96 atoms): 98 s on 8 vCPUs (AMD EPYC).", "one phase's r²SCAN+rVV10 relaxations in our DFT code as a clamped film, with starts and steps from PET-MAD (96 atoms): 108 s on 4 vCPUs (AMD EPYC).", "one route's r²SCAN+rVV10 relaxations and elastic bands in our DFT code, with starts and steps from PET-MAD (96 atoms): 782 s on 8 vCPUs (AMD EPYC).", "r²SCAN+rVV10 single points in our DFT code, with a search for lower electronic states and Bader charges (96 atoms): 90 s on 16 vCPUs (AMD EPYC).", "the phases, bands and saddle relaxed again in r²SCAN, in our DFT code, with steps from PET-MAD (96 atoms): 810 s on 8 vCPUs (AMD EPYC).", "r²SCAN single points in our DFT code, with a search for lower electronic states (96 atoms): 34 s on 16 vCPUs (AMD EPYC).", "the phases, bands and saddle relaxed again in PBEsol, in our DFT code, with steps from PET-MAD (96 atoms): 547 s on 8 vCPUs (AMD EPYC).", "PBEsol single points in our DFT code, with a search for lower electronic states (96 atoms): 23 s on 16 vCPUs (AMD EPYC).", "the phases, bands and saddle relaxed again in LDA, in our DFT code, with steps from PET-MAD (96 atoms): 534 s on 8 vCPUs (AMD EPYC).", "LDA single points in our DFT code, with a search for lower electronic states (96 atoms): 28 s on 16 vCPUs (AMD EPYC).", "HSE06 single points in our DFT code, with a search for lower electronic states (96 atoms): 21 s on one H200."]}